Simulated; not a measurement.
{"formula": "Y3NS2", "space_group": "P-3m1", "property": "Bader charges", "method": {"name": "r²SCAN, with Bader's analysis of the density", "program": "our DFT code", "known_error": "In our tests on over 100 crystals, our DFT code's and VASP's mean charges of an element differed by 0.01 e in the median, and by about 0.3 e at most, in perchlorates, where our DFT code's match a calculation with all the electrons."}, "notes": ["Sites are numbered by element in the order of the structure's list, and are given only where an element's atoms differ by 0.05 e or more.", "A Bader charge is not an oxidation state: in a salt it's usually smaller, and in an alloy it also counts how the atoms share the space.", "Our own script averages the atoms' charges, and gives any maximum of the density on a bond between two like atoms of a non-metal or metalloid to those atoms.", "Electrons between the atoms, as in an electride, count as an atom's unless the density has a maximum there."], "structure": {"cell": {"a": 3.696, "c": 9.525}, "sites": [["Y", "1a", 0, 0, 0], ["Y", "2d", "1/3", "2/3", 0.3647], ["N", "1b", 0, 0, 0.5], ["S", "2d", "1/3", "2/3", 0.8211]], "relaxed_in": "r²SCAN", "starting_structure": "a calculated one from the Open Quantum Materials Database"}, "values": {"mean_charges_e": {"Y": 1.78, "N": -2.06, "S": -1.64}, "charges_of_unlike_sites_e": {"Y1": 1.72, "Y2": 1.81}, "mean_basin_volumes_Å3": {"Y": 14.6, "N": 17.7, "S": 25.6}}, "ground_state": {"method": "r²SCAN", "program": "our DFT code", "energy_above_hull_meV_per_atom": 37, "magnetic_order": "none"}, "run_times": {"this_property": ["Our DFT code, r²SCAN single point with Bader charges (6 atoms, 882 k-points): 21 s on 4 vCPUs (Intel Xeon)."]}}